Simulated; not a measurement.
{"formula": "Pd0.5Ni0.5Te2", "space_group": "P-3m1", "property": "random alloy", "of": {"alloy": "Pd1-xNixTe2", "x": 0.5}, "method": {"name": "r²SCAN+rVV10 on a special quasirandom cell of 60 atoms, at 0 K and without the entropy of mixing", "program": "The DFT code, and icet 4.0 for the arrangement", "known_error": "We have no test on such alloys, and in our tests on eight alloys of two metals, the mixing energy missed the measured or fitted one by 17 meV per atom on average, and by 48 in Cu–Au."}, "notes": ["Neither end member was found to have moments, and the cell was calculated without spin.", "The distances are means over each shared site's 6 nearest atoms."], "values": {"mixing_energy_meV_per_atom": 5.0, "interaction_parameter_eV_per_shared_site": 0.06, "formation_energy_eV_per_atom": -0.292, "density_g_per_cm3": 7.91, "volume_Å3_per_atom": 23.63, "volume_above_vegards_law_percent": 0.4, "mean_nearest_neighbour_distances_Å": {"Pd–Te": 2.7, "Ni–Te": 2.59}}, "structure": {"cell": {"a": 3.953, "c": 5.237}, "sites": [[{"Pd": 0.5, "Ni": 0.5}, "1a", 0, 0, 0], ["Te", "2d", "1/3", "2/3", 0.2547]], "relaxed_in": "r²SCAN+rVV10", "starting_structure": "one between the relaxed PdTe2 and NiTe2, both begun in the structure of PdTe2, which is a measured one from the Crystallography Open Database"}, "ground_state": {"method": "r²SCAN+rVV10", "program": "dft", "energy_above_hull_meV_per_atom": 5}, "notes_on_the_results": {"notes": ["The mixing energy takes the end members on the cell's own k-points, and would be 4.6 meV per atom with them on their usual meshes. In our tests on small cells of metals, the k-points left errors of up to 4 meV per atom in the mixing energy.", "The structure is the supercell's average, in PdTe2's symmetry, and the atoms lie up to 0.14 Å from its sites. A learned potential took the relaxation's first steps, and DFT finished it.", "The formation energy is relative to ferromagnetic fcc Ni, fcc Pd (ferromagnetic in r²SCAN+rVV10, unlike the real metal; the moments lower that metal by about 10 meV per Pd atom) and trigonal Te.", "Another structure of this formula, one from Alexandria in space group P2/m, lies 2 meV per atom above the crystal, which counts as a tie, and has nearly the same volume."]}, "run_times": {"this_property": ["r²SCAN+rVV10 single point, 8 runs: from 5 s (3 atoms, 525 k-points, light settings) to 8 s (6 atoms, 243 k-points, spin-polarised, light settings) on 4 vCPUs (AMD EPYC), summing to 52 s.", "r²SCAN+rVV10 single point, 2 runs (6 atoms, 288 k-points, spin-polarised, light settings): 8 to 9 s each on 16 vCPUs (AMD EPYC).", "r²SCAN+rVV10 relaxation (3 atoms, 486 k-points, 6 steps): 8 s on 4 vCPUs (AMD EPYC).", "r²SCAN+rVV10 relaxation (3 atoms, 3,328 k-points, 5 steps): 14 s on 16 vCPUs (AMD EPYC).", "r²SCAN+rVV10 single point with band energies (3 atoms, 800 k-points, bands at 359 k-points): 10 s on 4 vCPUs (AMD EPYC).", "r²SCAN+rVV10 single point with density of states (3 atoms, 2,112 k-points): 12 s on 4 vCPUs (AMD EPYC).", "r²SCAN+rVV10+SOC single point with density of states (3 atoms, 2,112 k-points): 15 s on 16 vCPUs (AMD EPYC).", "The learned potential PET-OMat, first guess at the structure, which DFT may not use (3 atoms): 6 s on 4 vCPUs (AMD EPYC).", "r²SCAN+rVV10 single point, 7 runs: from 4 s (3 atoms, 144 k-points, spin-polarised) to 9 s (3 atoms, 486 k-points, spin-polarised, light settings) on 4 vCPUs (Intel Xeon), summing to 43 s.", "r²SCAN+rVV10 single point, 5 runs: from 6 s (6 atoms, 288 k-points, spin-polarised, light settings) to 4.4 min (60 atoms, 80 k-points) on 16 vCPUs, summing to 5.6 min.", "r²SCAN+rVV10 relaxation (3 atoms, 700 k-points, 6 steps): 7 s on 4 vCPUs (Intel Xeon).", "r²SCAN+rVV10 relaxation, 4 runs: from 18 s (3 atoms, 3,757 k-points, 6 steps) to 4.9 min (60 atoms, 36 k-points, 5 steps) on 16 vCPUs (Intel Xeon), summing to 6.3 min.", "r²SCAN+rVV10 single point with band energies (3 atoms, 800 k-points, bands at 406 k-points): 10 s on 4 vCPUs (Intel Xeon).", "The learned potential PET-MAD, relaxations of the shaken end members, with the choice of their supercell (60 atoms): 26 s on 4 vCPUs (AMD EPYC).", "icet and the learned potential PET-MAD, search for a special quasirandom structure, and its relaxation to start DFT from (60 atoms): 30 s on 4 vCPUs (AMD EPYC).", "Together these used 3.6 vCPU-hours.", "Of these, the runs added for a random alloy's supercell (methods run: r²SCAN+rVV10, a learned potential) used 3.5 vCPU-hours.", "A calculation may also rest on runs that weren't added for it.", "Its runs, timed or not, include those on its pure end members."]}}